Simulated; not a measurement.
{"formula": "Ba4P2O", "space_group": "I4/mmm", "property": "relaxed structure and formation energy", "method": {"name": "r²SCAN+rVV10", "program": "dft"}, "notes": ["A learned potential took the relaxation's first steps, and DFT finished it. No distortion of lower symmetry was looked for, except any that an order of spins or orbitals brings, so the crystal may be unstable against one.", "The hull is built from a list of measured and predicted phases of these elements, in the same method. Most of those were relaxed by a learned potential and then loosely by DFT, which in a few left the potential's cell as it was.", "A label such as Ba1 counts that element's sites, in the structure's order.", "The formation energy is relative to bcc Ba, black P (measured enthalpies usually start from red P or else from white P, which lies higher) and O₂ molecules."], "caution": "Some of these results are doubtful; see the notes after them.", "structure": {"cell": {"a": 5.099, "c": 16.866}, "sites": [["Ba", "4c", 0, 0.5, 0], ["Ba", "4e", 0, 0, 0.1768], ["P", "4e", 0, 0, 0.3647], ["O", "2a", 0, 0, 0]], "relaxed_in": "r²SCAN+rVV10", "before_relaxation": {"source": "a calculated one from the Alexandria database", "space_group": "I4/mmm", "cell": {"a": 5.187, "c": 17.021}, "sites": [["Ba", "4c", 0, 0.5, 0], ["Ba", "4e", 0, 0, 0.1781], ["P", "4e", 0, 0, 0.3651], ["O", "2a", 0, 0, 0]]}}, "values": {"formation_energy_eV_per_atom": -1.71, "energy_above_hull_meV_per_atom": 12, "cohesive_energy_eV_per_atom": 4.4, "band_gap_eV": 0.92, "gap_is_direct": true, "least_direct_gap_eV": 0.92, "density_g_per_cm3": 4.75, "volume_Å3_per_atom": 31.32, "magnetic_order": "none", "dimensions_of_bonding": 3, "is_polar": false, "nearest_neighbours_Å": {"Ba–O": 2.55, "Ba–P": 3.17}, "neighbours": {"Ba1": "2 O at 2.55 Å (180° apart) and 4 P at 3.42 Å [BaO₂P₄ octahedron, angles 84 to 96°]", "Ba2": "1 O at 2.98 Å and 5 P (1 at 3.17 and 4 at 3.67 Å) [BaOP₅ octahedron, uneven bonds, angles 79 to 101°]", "P": "9 Ba (1 at 3.17, 4 at 3.42 and 4 at 3.67 Å)", "O": "6 Ba (4 at 2.55 and 2 at 2.98 Å)"}, "shortest_distances_of_other_pairs_Å": {"Ba–Ba": 3.61}, "lowest_mixture_of_other_formulas": [{"formula": "Ba3P2", "space_group": "I-42d", "share_of_atoms": 0.714, "formation_energy_eV_per_atom": -1.259, "structure_is_from": "the Materials Project"}, {"formula": "BaO", "space_group": "Fm-3m", "share_of_atoms": 0.286, "formation_energy_eV_per_atom": -2.831, "structure_is_from": "the Materials Project"}], "energy_above_that_mixture_meV_per_atom": -2}, "notes_on_the_results": {"notes": ["Through its 4 P and 2 O, Ba1 shares faces with 8 Ba, edges with 2 Ba, and corners with 14 Ba (Ba–O/P–Ba 130 to 180°). Through its 5 P and 1 O, Ba2 shares faces with 4 Ba, edges with 8 Ba, and corners with 17 Ba (Ba–O/P–Ba 130 to 180°).", "The crystal lies 12 meV per atom above another structure of this formula, one from the Materials Project in space group Cmce. That structure has a formation energy of −1.722 eV per atom and 31.4 Å³ per atom, and is listed with 14 atoms in its primitive cell. On its own mesh of k-points, that structure's gap is 1.2 eV in r²SCAN+rVV10. The Materials Project or the COD lists a sample in that space group.", "The relaxed crystal is itself among the listed phases, one built by analogy with a form of Ba₄As₂O.", "No moments survive from a start with parallel spins.", "The band gap is direct, at the zone-boundary point k = (0, 0, 1). Here k is in the reciprocal axes of the conventional cell.", "At its size, the gap in r²SCAN+rVV10 is typically 20 to 40% too narrow, by our tests, and can be under half the real one."], "on_the_method": {"known_error": "On compounds with a large volume per atom in our tests, it missed measured formation enthalpies by 0.06 eV per atom and volumes by 1.7% on average. Its competing phases and elements may have used any of our builds. Put on one zero, their energies agreed within 0.13 meV per atom in nine of ten, but about one magnetic run in fifty ended in another state."}}, "run_times": {"relaxation_and_ground_state": ["The learned potential PET-MAD, first guess at the structure, which DFT may not use (7 atoms): 12 s on 4 vCPUs (Intel Xeon).", "r²SCAN+rVV10 single point, 2 runs (7 atoms): 9 s (75 k-points, spin-polarised) and 11 s (200 k-points) on 4 vCPUs (AMD EPYC).", "r²SCAN+rVV10 relaxation (7 atoms, 75 k-points, 5 steps): 10 s on 4 vCPUs (AMD EPYC).", "r²SCAN+rVV10 single point with band energies, 2 runs (7 atoms, 100 k-points): 8 s (bands at 3 k-points) and 12 s (bands at 60 k-points) on 4 vCPUs (AMD EPYC).", "Together these used 4.1 vCPU-minutes."]}}